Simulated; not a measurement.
{"formula": "YRu4B4", "space_group": "I4_1/acd", "property": "surface energy and work function", "of": {"face": "(1 0 1)", "terminations": ["B, with Ru at 0.09 Å, Ru at 0.18 Å and B at 0.39 Å beneath it as cut", "YB, with B at 0.40 Å beneath it as cut"]}, "method": {"name": "r²SCAN on a slab", "program": "dft", "known_error": "In our r²SCAN tests, work functions were 0.2 eV too low on average and up to 0.7 (37 faces of 16 crystals), and five elements' mean surface energies within 21% of measurement; compounds' are untested."}, "notes": ["The surface stress is rough: in our test on one face of a metal, it went from 0.8 to 1.9 N/m with the mesh and the thickness.", "The slab's two sides differ, so its energy and stress are their means, and any pair of numbers is in the order of the terminations.", "The slab is bare and stoichiometric. A learned potential (PET-OMat) chose its cut and starting positions, from which r²SCAN relaxed it, with its middle held. A reconstruction may have been missed, and no other thickness was tried."], "structure": {"origin_choice": 2, "cell": {"a": 7.447, "c": 14.992}, "sites": [["Y", "8b", 0, 0.25, 0.125], ["Ru", "32g", 0.1153, 0.102, 0.4366], ["B", "32g", 0.1413, 0.0829, 0.2937]], "relaxed_in": "r²SCAN", "starting_structure": "a measured one from the Crystallography Open Database", "slab": {"atoms": 72, "thickness_A": 13.3, "surface_cell": {"a": 7.45, "b": 9.16, "gamma": 114.0}}}, "values": {"mean_surface_energy_J_per_m2": 2.48, "work_function_eV": [4.33, 3.94], "mean_tensile_surface_stress_averaged_over_directions_N_per_m": 2.0, "outer_atoms_move_out_from_slab_middle_A": [{"B": -0.3}, {"B": -0.2, "Y": -0.24}]}, "ground_state": {"method": "r²SCAN", "program": "dft", "energy_above_hull_meV_per_atom": 0, "magnetic_order": "none"}, "notes_on_the_results": {"notes": ["The cut breaks 19.3 Ru–B (2.12 to 2.28 Å), 19.3 Y–B (2.96 to 3.19 Å), 19.3 Y–Ru (2.91 to 3.21 Å), 16.0 Ru–Ru (2.70 to 3.10 Å) and 3.2 B–B (1.80 Å) bonds per nm², for the two new faces together.", "Another cut of this face gives 2.47 J/m², as the mean of its two sides.", "Another cut of this face gives 2.41 J/m²."]}, "run_times": {"this_property": ["The learned potential PET-OMat, first guess at the structure, which DFT may not use (36 atoms): 13 s on 4 vCPUs (AMD EPYC).", "The learned potential PET-OMat, screening and relaxations of candidate slabs, 4 runs: from 58 s (at most 112 atoms, 1 face) to 8.2 min (at most 200 atoms, 6 faces) on 16 vCPUs, summing to 12 min.", "r²SCAN relaxation in a fixed cell, 6 runs (72 atoms, cell with vacuum): from 45 s (25 k-points, 5 steps) to 1.8 min (25 k-points, 6 steps) on 16 vCPUs, summing to 8.8 min.", "r²SCAN single point, 10 runs: from 51 s (36 atoms, 576 k-points) to 3.3 min (36 atoms, 480 k-points) on 16 vCPUs, summing to 17 min.", "Together these used 10 vCPU-hours.", "These runs were for 6 cuts of its faces together."]}}